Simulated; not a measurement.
{"formula": "SiTeI", "space_group": "C2/m", "property": "spin–orbit splittings at the band edges", "method": {"name": "r²SCAN with spin–orbit coupling", "program": "dft", "known_error": "In our tests on 11 semiconductors with no atom heavier than tellurium, r²SCAN's split-off energies were typically 5% under the measured ones (in Carrier and Wei, arXiv:cond-mat/0403409), while its gaps are usually too narrow, and its spin splittings have had only one test against measurement (Sakano et al., arXiv:1205.3005)."}, "notes": ["The bands, and so the gap, were made self-consistent with spin–orbit coupling, with no atom moved.", "The crystal has an inversion, which with time reversal keeps every level twofold, so no band's spins are split.", "Coordinates of k are in the reciprocal axes of the conventional cell.", "The remaining notes are on the crystal's structure and ground state.", "The gap in r²SCAN+rVV10 is typically 20 to 30% too narrow, by our tests."], "caution": "The crystal's structure or ground state is in some doubt; see the notes after the results.", "structure": {"cell": {"a": 15.062, "b": 3.91, "c": 7.976, "beta": 115.53}, "sites": [["Si", "4i", 0.0244, 0, 0.1603], ["Te", "4i", 0.3612, 0, 0.692], ["I", "4i", 0.1238, 0, 0.7873]], "relaxed_in": "r²SCAN+rVV10", "starting_structure": "a calculated one from the Alexandria database"}, "values": {"r²SCAN_gap_without_the_coupling_eV": 1.43, "r²SCAN_gap_with_the_coupling_eV": 1.37, "valence_top_at": "zone-boundary point k = (0, 0, 0.5)", "conduction_bottom_at": "zone-boundary point k = (0, 0, 0.5)", "valence_spin_splitting_meV": 0, "valence_spin_splitting_coefficient_α_eV_Å": 0, "conduction_spin_splitting_meV": 0, "conduction_spin_splitting_coefficient_α_eV_Å": 0}, "ground_state": {"method": "r²SCAN+rVV10", "program": "dft", "energy_above_hull_meV_per_atom": 25, "magnetic_order": "none"}, "notes_on_the_results": {"notes": ["Without the coupling, neither edge is a threefold level that lies clear of the other bands, so no split-off energy is given.", "The remaining notes are on the crystal's structure and ground state.", "The crystal's relaxation moved far from the starting structure."]}, "run_times": {"this_property": ["r²SCAN single point, 2 runs (6 atoms): 7 s (48 k-points) and 24 s (200 k-points) on 4 vCPUs (Intel Xeon).", "r²SCAN single point with band energies, 2 runs (6 atoms, 48 k-points): 9 s (bands at 5 k-points) and 18 s (bands at 87 k-points) on 4 vCPUs (Intel Xeon).", "r²SCAN+SOC single point with band energies (6 atoms, 48 k-points, with a search for the band edges over many further k-points): 23 s on 16 vCPUs (Intel Xeon).", "Together these used 10 vCPU-minutes."]}}